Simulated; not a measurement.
{"material": "amorphous SiO₂/largely crystalline HfO₂ with an oxide layer of 75% Be and 25% Ti", "family": "dipole layers between amorphous silica and largely crystalline hafnia", "design": {"dopant": "Ti", "codopant": "Be", "share": 75}, "added_cations_1e14_per_cm2": {"Be": 5.44, "Ti": 1.81}, "method": "Learned potentials made this structure. NEP89 quenched the two films, and PET-MAD relaxed them, and then, with every mass set to 25 u, melted the middle of the stack at 5000 K, held it at 3200 K for 4.5 ps, cooled it to 1400 K in 9 ps and then to 100 K, and relaxed it. r²SCAN at 500 eV (PAW, Γ point, dipole correction) then relaxed it for up to 12 steps, towards 0.12 eV/Å. Atoms tagged 0 stayed where the potentials put them, and those tagged 2 moved as one body. The undoped stacks' and crystalline oxides' values were calculated beforehand in the DFT code, with the same PAW files. A threshold shift is the vacuum step of a blank, which is the same stack with a layer of HfO₂, less this stack's.", "check_against_measurements": "This method missed its check: for six elements, differences between mean shifts were 0.32 V off, where 0.25 was allowed and predicting no change gives 0.44. That supports a large change's direction, and not its size. The other quantities are unchecked. No measured shift was compared for Be. Measured with Ti alone, in other stacks: about +0.25 V for 1 nm of its oxide (Maeng et al., Applied Physics Letters 96, 082905, 2010).", "limits": "There is no silicon channel, gate metal or fixed charge, and the layer was put at the interface by hand. The potentials have no explicit long-range electrostatics. PET-MAD's energies favour large dipoles more than r²SCAN's do, so it probably exaggerates differences between layers. The slab's free faces can set its gap. The melt's height is fixed by an assumed volume for each oxide, which the added thickness mostly repeats.", "note": "This is one small glass. Its step scatters from glass to glass by 0.6 to 1.2 V, depending on the layer, so only the mean of many is a prediction. A state's shares are as the DFT code divides it among the atoms, and another division would give other shares.", "zero_of_the_shifts": "The blank only adds HfO₂ to HfO₂, which should shift nothing, yet its vacuum step lies 0.26 ± 0.05 V from that of the stack with no layer, for an unknown cause. So the zero of these shifts is unsure by about that much, and those from the blank were mostly more negative than the measured ones.", "threshold_shift_of_all_cells_V": {"mean": 0.125, "standard_error": 0.074, "cells": 128, "mean_from_the_stack_with_no_layer": 0.389}, "r2SCAN": {"vacuum_step_hafnia_less_silica_eV": -2.657, "slab_gap_eV": 2.811, "highest_filled_state_shares": {"Si": 0.04, "O": 0.94, "Hf": 0.0, "Ti": 0.01, "Be": 0.02}, "lowest_empty_state_shares": {"Si": 0.02, "O": 0.23, "Hf": 0.04, "Ti": 0.7, "Be": 0.01}, "threshold_shift_V": 1.806, "largest_force_left_eV_per_angstrom": 0.128, "dopants": {"Be": {"effective_coordination_number": 3.13, "oxygen_bond_angstrom": 1.571, "share_of_its_oxygens_on_Si": 0.38, "share_of_its_oxygens_on_Hf": 0.62}, "Ti": {"effective_coordination_number": 3.48, "oxygen_bond_angstrom": 1.815, "share_of_its_oxygens_on_Si": 0.71, "share_of_its_oxygens_on_Hf": 0.14}}, "Si_O_Si_bridges": 39, "oxygens_on_one_Si": 18, "O_O_bonds": 0}, "structure_from_the_learned_potentials": {"cell_angstrom": [10.5, 10.5, 28.0], "elements": "Si O Si O O O O O O Si O O O O Si Si O Si O Si O O O O Si O Si Si O O Si O O Si Si Si O O O Si O Si O O O Si Si Si Si O O O O O O O O O O O Si Si O O Si O O Si O O O O O O O Hf Hf O O Hf O O O Hf O O Hf O Hf O O Hf O Hf O O Hf Hf O O Hf O O Hf O O O O Hf Hf Hf O O O O O Hf O Hf O O O O O O O O Hf Hf O O O Hf Hf Hf O O O O O O Hf Hf O O Ti Be Be Ti O Be O O O O O O Be O O Be Be", "tags": "000101000011010100011110011110011111011001010010000110010001110111100011112121111121212121212111112212112121222211122122222112111221221212221222111111111111111111", "positions_angstrom": [[9.522, 5.212, 6.42], [1.116, 10.161, 7.631], [8.882, 2.516, 6.414], [1.086, 0.103, 11.597], [2.77, 6.05, 5.588], [7.969, 3.579, 12.432], [8.828, 3.955, 5.637], [6.67, 3.954, 8.986], [2.35, 8.626, 5.706], [1.227, 9.735, 6.041], [9.072, 8.606, 15.635], [1.036, 9.653, 15.455], [7.623, 1.512, 6.147], [4.228, 8.159, 10.172], [9.323, 7.994, 6.36], [3.435, 4.456, 9.167], [2.025, 3.406, 5.326], [4.542, 7.228, 8.871], [2.175, 1.933, 7.376], [2.567, 0.648, 11.192], [9.122, 1.1, 11.394], [2.518, 2.203, 11.638], [2.229, 4.448, 10.281], [5.944, 7.46, 8.052], [6.15, 8.318, 6.672], [3.702, 10.266, 11.879], [10.165, 9.372, 14.651], [8.994, 9.045, 8.753], [2.817, 0.505, 9.581], [8.635, 5.38, 7.788], [1.447, 2.0, 5.919], [6.128, 9.595, 11.041], [6.306, 2.175, 10.838], [6.785, 2.708, 15.889], [9.204, 4.416, 11.783], [1.793, 3.656, 11.636], [1.71, 0.561, 5.198], [4.252, 3.098, 9.445], [4.684, 8.123, 12.846], [3.375, 7.465, 6.156], [9.518, 6.581, 5.578], [6.534, 2.803, 12.308], [7.717, 8.217, 6.252], [4.409, 5.716, 9.422], [3.365, 7.484, 7.782], [2.111, 4.739, 6.302], [5.316, 7.697, 14.273], [8.258, 4.146, 8.763], [6.875, 0.624, 7.313], [3.033, 4.495, 7.597], [9.944, 7.774, 7.866], [6.762, 1.476, 13.272], [0.18, 3.713, 11.839], [5.924, 9.937, 6.765], [8.842, 2.826, 8.012], [10.056, 9.633, 9.801], [4.935, 7.755, 5.701], [0.576, 4.932, 6.8], [10.242, 9.147, 5.672], [0.472, 1.524, 9.465], [10.373, 0.486, 10.58], [5.794, 2.668, 9.396], [5.98, 1.523, 8.305], [9.556, 0.377, 14.265], [4.703, 9.038, 11.481], [8.912, 4.524, 10.2], [6.375, 1.35, 16.735], [1.67, 0.915, 8.529], [10.326, 1.927, 6.042], [8.086, 10.448, 8.158], [7.972, 8.169, 9.531], [6.918, 7.343, 14.139], [5.279, 3.745, 12.668], [5.08, 8.914, 15.367], [1.517, 4.576, 22.797], [9.88, 6.587, 14.922], [8.522, 6.02, 21.267], [4.64, 6.242, 14.701], [5.483, 3.42, 15.268], [10.449, 7.58, 18.729], [8.313, 2.54, 15.405], [1.386, 0.988, 19.095], [6.765, 2.185, 20.791], [10.187, 2.431, 18.574], [1.51, 2.132, 22.734], [2.333, 4.265, 13.073], [3.266, 3.428, 22.374], [1.499, 6.156, 19.066], [6.767, 3.435, 22.378], [1.78, 3.358, 18.268], [5.02, 9.826, 22.794], [3.285, 2.005, 18.656], [10.264, 7.428, 20.776], [3.285, 7.327, 18.716], [8.487, 1.14, 19.045], [10.101, 3.954, 17.122], [6.852, 2.244, 18.747], [1.2, 10.308, 17.312], [6.77, 10.155, 20.98], [8.523, 9.832, 22.792], [5.096, 5.102, 17.419], [3.27, 4.899, 20.982], [8.495, 3.644, 19.0], [5.229, 10.071, 16.975], [10.266, 10.154, 20.97], [4.825, 5.986, 19.161], [3.265, 2.178, 20.786], [8.775, 6.44, 19.108], [5.02, 0.769, 21.272], [10.27, 8.681, 22.36], [1.518, 0.766, 21.259], [10.258, 2.182, 20.78], [8.611, 5.158, 15.458], [1.799, 8.65, 18.358], [7.091, 9.15, 17.415], [8.518, 2.14, 22.743], [5.02, 6.017, 21.27], [9.226, 5.823, 12.691], [3.271, 8.68, 22.364], [6.78, 7.433, 20.785], [3.273, 7.426, 20.781], [3.272, 10.151, 20.973], [5.014, 4.578, 22.802], [9.846, 9.306, 17.931], [5.15, 0.925, 19.089], [1.519, 7.384, 22.729], [3.276, 0.488, 17.206], [1.513, 4.923, 16.978], [8.472, 5.183, 17.606], [8.529, 7.389, 22.742], [6.769, 4.905, 20.988], [2.693, 3.888, 15.57], [8.518, 0.773, 21.265], [1.519, 6.012, 21.263], [4.127, 4.416, 14.135], [5.013, 2.135, 22.747], [4.725, 3.376, 18.342], [5.025, 7.385, 22.74], [8.519, 4.583, 22.798], [10.268, 4.899, 20.978], [4.864, 8.444, 18.116], [6.775, 8.682, 22.37], [10.265, 3.429, 22.37], [1.521, 9.826, 22.784], [6.907, 3.783, 17.188], [8.228, 0.443, 12.814], [6.37, 7.844, 17.852], [9.385, 3.755, 15.396], [7.986, 7.35, 12.657], [6.873, 7.077, 11.427], [9.904, 1.713, 15.267], [10.325, 6.518, 16.994], [0.1, 3.034, 14.696], [3.283, 6.028, 17.123], [10.327, 8.127, 13.62], [6.683, 6.386, 17.353], [0.947, 5.467, 14.994], [6.948, 8.412, 10.545], [8.192, 9.226, 12.594], [10.382, 1.318, 16.83], [1.371, 3.97, 14.458], [8.578, 9.148, 17.016]]}, "structure_after_r2SCAN": {"cell_angstrom": [10.5, 10.5, 28.0], "elements": "Si O Si O O O O O O Si O O O O Si Si O Si O Si O O O O Si O Si Si O O Si O O Si Si Si O O O Si O Si O O O Si Si Si Si O O O O O O O O O O O Si Si O O Si O O Si O O O O O O O Hf Hf O O Hf O O O Hf O O Hf O Hf O O Hf O Hf O O Hf Hf O O Hf O O Hf O O O O Hf Hf Hf O O O O O Hf O Hf O O O O O O O O Hf Hf O O O Hf Hf Hf O O O O O O Hf Hf O O Ti Be Be Ti O Be O O O O O O Be O O Be Be", "tags": "000101000011010100011110011110011111011001010010000110010001110111100011112121111121212121212111112212112121222211122122222112111221221212221222111111111111111111", "positions_angstrom": [[9.522, 5.212, 6.42], [1.116, 10.161, 7.631], [8.882, 2.516, 6.414], [1.287, -0.193, 11.523], [2.77, 6.05, 5.588], [8.171, 3.296, 12.459], [8.828, 3.955, 5.637], [6.67, 3.954, 8.986], [2.35, 8.626, 5.706], [1.227, 9.735, 6.041], [9.535, 7.988, 15.676], [1.509, 8.876, 15.487], [7.623, 1.512, 6.147], [4.316, 8.141, 10.186], [9.323, 7.994, 6.36], [3.463, 4.436, 9.156], [2.025, 3.406, 5.326], [4.542, 7.228, 8.871], [2.175, 1.933, 7.376], [2.718, 0.468, 11.107], [9.402, 0.889, 11.758], [2.58, 2.011, 11.566], [2.27, 4.358, 10.289], [5.944, 7.46, 8.052], [6.15, 8.318, 6.672], [3.91, 10.192, 11.832], [10.593, 8.816, 14.687], [8.956, 9.027, 8.73], [2.889, 0.44, 9.488], [8.635, 5.38, 7.788], [1.447, 2.0, 5.919], [6.357, 9.41, 11.128], [6.434, 2.086, 10.774], [7.049, 2.119, 15.794], [9.33, 4.226, 11.778], [1.922, 3.481, 11.608], [1.71, 0.561, 5.198], [4.293, 3.091, 9.475], [4.892, 7.963, 12.82], [3.375, 7.465, 6.156], [9.518, 6.581, 5.578], [6.729, 2.516, 12.283], [7.717, 8.217, 6.252], [4.4, 5.714, 9.43], [3.365, 7.484, 7.782], [2.111, 4.739, 6.302], [5.508, 7.355, 14.182], [8.258, 4.146, 8.763], [6.875, 0.624, 7.313], [3.033, 4.495, 7.597], [9.944, 7.774, 7.866], [6.856, 1.169, 13.191], [0.311, 3.542, 11.849], [5.924, 9.937, 6.765], [8.842, 2.826, 8.012], [9.934, 9.552, 9.894], [4.935, 7.755, 5.701], [0.576, 4.932, 6.8], [10.242, 9.147, 5.672], [0.497, 1.403, 9.568], [10.48, 0.309, 10.691], [5.828, 2.653, 9.397], [5.98, 1.523, 8.305], [10.184, -0.106, 14.459], [4.899, 8.936, 11.494], [8.949, 4.43, 10.228], [6.739, 0.72, 16.607], [1.67, 0.915, 8.529], [10.326, 1.927, 6.042], [8.086, 10.448, 8.158], [7.898, 8.087, 9.354], [7.097, 6.94, 14.157], [5.516, 3.454, 12.781], [5.367, 8.474, 15.38], [2.111, 3.772, 22.801], [10.27, 5.987, 14.884], [9.116, 5.217, 21.271], [4.73, 5.944, 14.501], [5.764, 3.095, 15.481], [10.994, 6.831, 18.729], [8.439, 1.904, 14.981], [1.971, 0.238, 19.126], [7.359, 1.382, 20.795], [10.761, 1.679, 18.634], [2.104, 1.329, 22.738], [2.564, 3.97, 13.051], [3.859, 2.625, 22.377], [2.058, 5.386, 19.025], [7.361, 2.632, 22.381], [2.514, 2.645, 18.243], [5.614, 9.023, 22.797], [3.876, 1.275, 18.687], [10.858, 6.624, 20.78], [3.871, 6.514, 18.7], [9.092, 0.375, 19.002], [10.759, 3.288, 17.372], [7.435, 1.494, 18.725], [1.803, 9.534, 17.334], [7.364, 9.351, 20.984], [9.116, 9.029, 22.795], [5.728, 4.297, 17.479], [3.864, 4.096, 20.985], [9.004, 2.872, 19.031], [5.733, 9.403, 17.051], [10.86, 9.351, 20.974], [5.397, 5.225, 19.205], [3.858, 1.374, 20.789], [9.352, 5.639, 19.156], [5.614, -0.034, 21.275], [10.864, 7.878, 22.363], [2.111, -0.037, 21.262], [10.852, 1.378, 20.784], [9.13, 4.43, 15.419], [2.375, 7.861, 18.339], [7.617, 8.453, 17.445], [9.112, 1.336, 22.747], [5.614, 5.214, 21.274], [9.428, 5.512, 12.844], [3.865, 7.877, 22.367], [7.374, 6.63, 20.789], [3.867, 6.623, 20.785], [3.866, 9.347, 20.977], [5.608, 3.775, 22.805], [10.411, 8.591, 17.981], [5.751, 0.098, 19.075], [2.113, 6.581, 22.733], [3.795, -0.216, 17.246], [2.029, 4.218, 16.996], [9.067, 4.432, 17.602], [9.123, 6.586, 22.746], [7.363, 4.102, 20.992], [2.956, 3.19, 15.467], [9.112, -0.03, 21.269], [2.113, 5.209, 21.267], [4.327, 4.071, 14.166], [5.606, 1.332, 22.751], [5.449, 2.586, 18.501], [5.619, 6.582, 22.744], [9.113, 3.78, 22.802], [10.862, 4.096, 20.981], [5.389, 7.655, 18.058], [7.369, 7.879, 22.373], [10.859, 2.626, 22.373], [2.114, 9.023, 22.788], [7.532, 3.004, 17.133], [8.557, 0.379, 13.268], [6.895, 7.115, 17.789], [9.521, 3.036, 14.86], [8.37, 7.26, 12.89], [7.446, 7.013, 11.518], [10.83, 1.078, 15.321], [10.701, 5.853, 17.003], [0.448, 2.475, 14.643], [3.923, 5.18, 17.106], [10.53, 7.665, 13.536], [7.25, 5.638, 17.373], [1.386, 4.969, 15.039], [7.191, 8.272, 10.611], [8.309, 9.173, 13.111], [11.106, 0.688, 16.839], [1.697, 3.481, 14.431], [9.112, 8.48, 17.096]]}, "run_times": ["melt and quench of 2 cells with the learned potential PET-MAD, 64 runs (162 atoms): 3,351 to 7,059 s each on 4 vCPUs (AMD EPYC).", "r²SCAN relaxation, 128 runs (162 atoms): 124 to 1,234 s each on 16 vCPUs (AMD EPYC, Intel Xeon).", "HSE06 single point, 4 runs (162 atoms): 381 to 1,154 s each on 16 vCPUs (AMD EPYC, Intel Xeon)."]}